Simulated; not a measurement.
{"formula": "Ba4Y2Cu5FeO14", "space_group": "Cmmm", "property": "Bader charges", "method": {"name": "r²SCAN+U (U = 3 eV on Cu and 2.5 eV on Fe), with Bader's analysis of the density", "program": "our DFT code", "known_error": "In our tests on over 100 crystals, our DFT code's and VASP's mean charges of an element differed by 0.01 e in the median, and by about 0.3 e at most, in perchlorates, where our DFT code's match a calculation with all the electrons."}, "notes": ["Sites are numbered by element in the order of the structure's list, and are given only where an element's atoms differ by 0.05 e or more.", "A Bader charge is not an oxidation state: in a salt it's usually smaller, and in an alloy it also counts how the atoms share the space.", "Our own script averages the atoms' charges, and gives any maximum of the density on a bond between two like atoms of a non-metal or metalloid to those atoms.", "Electrons between the atoms, as in an electride, count as an atom's unless the density has a maximum there.", "The remaining notes are on the crystal's structure and ground state.", "r²SCAN+U can choose the wrong magnetic order, or give one to a crystal that really has none."], "caution": "The crystal's structure or ground state is in some doubt; see the notes after the results.", "structure": {"cell": {"a": 7.733, "b": 23.453, "c": 3.841}, "sites": [["Ba", "8p", 0.2486, 0.4067, 0], ["Y", "4e", 0.25, 0.25, 0], ["Cu", "2c", 0.5, 0, 0.5], ["Cu", "4j", 0, 0.1792, 0.5], ["Cu", "4j", 0, 0.3213, 0.5], ["Fe", "2d", 0, 0, 0.5], ["O", "4h", 0.2482, 0, 0.5], ["O", "4i", 0, 0.1893, 0], ["O", "4i", 0, 0.3108, 0], ["O", "4j", 0, 0.0778, 0.5], ["O", "4j", 0, 0.4209, 0.5], ["O", "8q", 0.25, 0.1894, 0.5]], "relaxed_in": "r²SCAN+U (U = 3 eV on Cu and 2.5 eV on Fe)", "starting_structure": "a calculated one from the Alexandria database"}, "values": {"mean_charges_e": {"Ba": 1.56, "Y": 2.25, "Cu": 1.11, "Fe": 1.42, "O": -1.26}, "charges_of_unlike_sites_e": {"O1": -1.2, "O2": -1.29, "O3": -1.28, "O4": -1.27, "O5": -1.23, "O6": -1.29}, "mean_basin_volumes_Å3": {"Ba": 22.0, "Y": 11.8, "Cu": 10.2, "Fe": 12.2, "O": 12.4}}, "ground_state": {"method": "r²SCAN+U", "program": "our DFT code", "energy_above_hull_meV_per_atom": 31, "magnetic_order": "antiferromagnetic"}, "notes_on_the_results": {"notes": ["The remaining notes are on the crystal's structure and ground state.", "The crystal comes out as a metal with its U, which suits insulators: a U favours moments, and an order of charges or orbitals that would open a gap can be missed."]}, "run_times": {"this_property": ["Our DFT code, r²SCAN+U single point with Bader charges (52 atoms, 160 k-points, spin-polarised): 4.0 min on 16 vCPUs (AMD EPYC)."]}}